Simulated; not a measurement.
{"fragment": "CH2CH", "formula": "C2H3", "face": "Al₃Ti(110)", "about": "Part of a network of reactions for the thermal atomic layer deposition of Al3Ti on itself. The slab was cut from the crystal at rev-vdW-DF2's lattice (a = 3.833, c = 8.610 Å), and is 8.1 Å thick, with its lowest 57% of atoms held and Al outermost. In rev-vdW-DF2 it had the lowest surface energy of 23 endings of 9 low-index faces that aren't polar, each in its smallest cell, at chemical potentials midway between those of the film's equilibria with its two neighbouring solids. In rev-vdW-DF2's tests of this slab with Cl, CO and an adatom, a finer k-mesh than the energies' moved an energy of adsorption by up to 0.03 eV (1.9%), a wider cell (where the site was the same) by 0.007 eV (0.5%), and more held layers by 0.07 eV (4.5%), where the percentages are of those energies' mean size.", "method": "Plane-wave PAW DFT. rev-vdW-DF2 made the structures and vibrations, from starts that learned potentials proposed, and r²SCAN+rVV10, optB88-vdW and RPBE are single points on those structures. optB88-vdW is close kin to rev-vdW-DF2, so their agreement shows little, and RPBE has no dispersion, so it binds large fragments too weakly. A star marks what is adsorbed. Each fragment is alone in its cell on a clean face, where a film that grows is crowded and rough. Energies are electronic, with no zero-point energy unless they say so. The slab is Al66Ti18, with its lowest 48 atoms held, in a cell of 1.40 nm² by 25 Å, with a dipole correction. Its k-mesh is 2×2 shifted for structures and 3×3 shifted for energies, which are extrapolated from a Gaussian smearing of 0.2 eV. Each energy had a search for lower electronic states. rev-vdW-DF2's also tested for a magnet, and the other methods have spin only where it found one. Free molecules and solids were relaxed in rev-vdW-DF2 too, in cells and meshes of their own, and each method has one cutoff for them and the slab. Atoms count as bonded within 1.22 times the sum of their covalent radii plus 0.1 Å, and hollows of different stacking aren't told apart. Wavenumbers are with the slab held still, so by the reduced mass the stretch of a bond to one of its atoms is too low, by up to about half where that atom is much the lighter.", "search": "The learned potential PET-MAD relaxed 40 starts, which were made by docking it at random sites. It then tried 16 changes to the lowest. Another learned potential relaxed 96 more starts. DFT relaxed 5 of the proposed structures.", "known_errors": ["Against 9 binding energies of H, O and small molecules on Ru, Rh and Ir, derived from measurements, the mean absolute error was 0.33 eV (29% of the mean size) in rev-vdW-DF2, 0.49 (43%) in r²SCAN+rVV10, 0.33 (29%) in optB88-vdW and 0.29 (25%) in RPBE. In rev-vdW-DF2, all of them were too strong. RPBE's error is mostly that of NH₃ and two alkanes, which it binds too weakly or not at all. In rev-vdW-DF2, 7 differences between them of over 0.2 eV (0.61 on average) were 25% off, and 100% had the right sign. So rev-vdW-DF2 missed our pass mark (0.2 eV and 25%, with differences under 50% off and 85% right in sign). Trends between faces are barely tested. No measured case had a halogen, a precursor or a large ligand, or was on Mo or a compound.", "A random 75 early fragments were searched again, about three times as hard and from another seed. In rev-vdW-DF2 that found a state over 0.1 eV lower (3% of a mean formation energy) in 6 of them, by at most 0.8 eV. The larger ones among them had had about 50 to 65 starts on PET-MAD, where later ones have 112."], "formation_energy_eV": {"reaction": "2 CH4(g) → CH2CH* + 2.5 H2(g)", "rev-vdW-DF2": 2.13, "r²SCAN+rVV10": 2.36, "optB88-vdW": 2.12, "RPBE": 2.92, "range": "0.80 eV, 34% of their mean size (0.24 eV without RPBE)", "signs": "agree"}, "in_rev-vdW-DF2": {"bonded": "C to 2 Al and 1 Ti; C to 1 Al and 1 Ti", "bonds_to_the_slab_Å": {"C1–Al(s)": [1.99, 2.12], "C1–Ti(s)": [2.29], "C3–Al(s)": [2.27], "C3–Ti(s)": [2.44]}, "own_bonds_Å": {"C1–H2": 1.12, "C1–C3": 1.5, "C3–H4": 1.1, "C3–H5": 1.11}, "bader_charge_e": -1.91, "bader_charges_e": {"C1": -1.34, "H2": -0.0, "C3": -0.56, "H4": -0.01, "H5": 0.01}, "work_function_eV": {"clean": 4.3, "with_it": 4.09}, "d_band_centre_of_the_bonded_atoms_when_clean_eV": 1.23, "largest_move_of_a_slab_atom_Å": 0.23, "wavenumbers_cm-1": "148 250 332 388 467 591 667 912 1013 1058 1121 1388 2778 2859 2930", "poses_and_their_eV_above_it_on_the_structures_mesh": [["C to 2 Al and 1 Ti; C to 1 Al and 1 Ti", 0.0], ["C to 2 Al and 1 Ti; H to 1 Ti; C to 1 Al", 0.05], ["C to 2 Al; C to 1 Al", 0.15], ["C to 2 Al; C to 1 Al", 0.23]], "structure_Å": "C1 0.00 0.00 0.92; H2 0.56 -0.46 1.77; C3 -0.35 1.42 1.25; H4 0.39 1.89 1.94; H5 -1.35 1.50 1.72; Ti(s) 0.16 1.06 -1.10; Al(s) -1.38 -1.18 0.10; Al(s) 1.59 -1.01 -0.05; Al(s) -1.15 3.14 0.00"}, "run_times": ["a search for a fragment's poses with the learned potential PET-MAD (89 atoms): 133 s on 16 vCPUs (Intel Xeon).", "relaxations with a learned potential, and not DFT (89 atoms): 10 s on one shared H100.", "rev-vdW-DF2 relaxation of a slab, 6 runs (84 to 89 atoms): 22 to 120 s each on 16 vCPUs (AMD EPYC, Intel Xeon).", "rev-vdW-DF2 single point on a slab, with a search for lower electronic states, 4 runs (84 to 89 atoms): 16 to 228 s each on 16 vCPUs (AMD EPYC).", "r²SCAN+rVV10 single point on a slab, with a search for lower electronic states, 2 runs (84 to 89 atoms): 87 to 273 s each on 16 vCPUs (AMD EPYC, Intel Xeon).", "optB88-vdW single point on a slab, with a search for lower electronic states, 2 runs (84 to 89 atoms): 23 to 215 s each on 16 vCPUs (AMD EPYC, Intel Xeon).", "RPBE single point on a slab, with a search for lower electronic states, 2 runs (84 to 89 atoms): 21 to 49 s each on 16 vCPUs (AMD EPYC).", "rev-vdW-DF2 force constants of an adsorbate by finite differences in the DFT code (89 atoms): 363 s on 16 vCPUs (AMD EPYC)."]}